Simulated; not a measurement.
{"formula": "Cs3TiTe3", "space_group": "C2/m", "property": "orbital make-up of the electronic states", "method": {"name": "r²SCAN+rVV10, with Löwdin's projections of the states", "program": "our DFT code", "known_error": "In our tests on 61 crystals, our DFT code and VASP agreed within 0.05 eV on a centre and 1 point on a share nine times in ten, but another choice of orbitals often changes a share by 10 to 60% of itself, and typically moves a centre by 0.1 eV, or by 0.3 for an early metal's d and 0.7 for a metal's p."}, "notes": ["Our DFT code projects the states on free atoms' orbitals, made orthogonal by Löwdin's method, and our own script averages over energy, so counts and shares are approximate.", "A shell's centre is the mean energy of the middle 80% of its filled states, over all its element's atoms, and its marks are the means around their 10% and 90% points. Its count includes its share of the bonds, so a formally empty shell has one too.", "Energies are from the valence-band top, and states are counted down to −17 eV. A shell may have gaps between its marks, so its centre is a mean and needn't be a level. Weight in a distant band can pull a mark far out, and the centre too.", "The shares of the highest filled and the lowest empty state are means over any states that are degenerate with them. Those within 0.3 eV can differ, since a flatter band nearby can outweigh that state.", "The rest of the states lies in shells that aren't named, such as most elements' outer s, or in no orbital, as between the atoms. Most metals' empty p shells aren't projected on, so their neighbours' counts and shares take in part of that weight.", "The empty d shell of Cs isn't projected on, so the other atoms' shares take in part of that weight.", "These states are calculated without spin–orbit coupling, which would split Cs 5p and Te 5p.", "The remaining notes are on the crystal's structure and ground state.", "Without a U, the gap in r²SCAN+rVV10 of a compound with moments on an open d shell can be several times too narrow.", "r²SCAN+rVV10 can choose the wrong magnetic order, or give one to a crystal that really has none."], "structure": {"cell": {"a": 9.661, "b": 14.089, "c": 9.614, "beta": 107.54}, "sites": [["Cs", "4g", 0, 0.1599, 0], ["Cs", "4h", 0, 0.3011, 0.5], ["Cs", "4i", 0.3887, 0, 0.1301], ["Ti", "4i", 0.1343, 0, 0.6376], ["Te", "4i", 0.1452, 0, 0.3613], ["Te", "8j", 0.2292, 0.3485, 0.2228]], "relaxed_in": "r²SCAN+rVV10", "starting_structure": "a calculated one from the Alexandria database"}, "values": {"filled_shells": {"Cs 5p": {"electrons_per_atom": 6.0, "centre_eV": -9.65, "lower_mark_eV": -10.3, "upper_mark_eV": -9.4}, "Ti 3d": {"electrons_per_atom": 2.8, "centre_eV": -1.74, "lower_mark_eV": -4.0, "upper_mark_eV": 0.0}, "Te 5s": {"electrons_per_atom": 1.8, "centre_eV": -10.91, "lower_mark_eV": -11.4, "upper_mark_eV": -9.6}, "Te 5p": {"electrons_per_atom": 5.0, "centre_eV": -2.3, "lower_mark_eV": -3.3, "upper_mark_eV": -1.5}}, "shares_within_0.3_eV_of_the_valence_band_top_percent": {"Ti 3d": 84, "Te 5p": 8, "the rest": 7}, "shares_within_0.3_eV_of_the_conduction_band_bottom_percent": {"Ti 3d": 74, "Te 5p": 12, "Te 5s": 1, "the rest": 13}, "shares_of_the_highest_filled_state_percent": {"Ti 3d": 84, "Te 5p": 9, "Te 5s": 1, "the rest": 6}, "shares_of_the_lowest_empty_state_percent": {"Ti 3d": 54, "Te 5p": 12, "Te 5s": 2, "the rest": 33}}, "ground_state": {"method": "r²SCAN+rVV10", "program": "our DFT code", "energy_above_hull_meV_per_atom": 0, "magnetic_order": "antiferromagnetic"}, "notes_on_the_results": {"notes": ["The highest energy at which Cs 5p holds most of the states is −9.27 eV, and the next band begins 5.40 eV above that."]}, "run_times": {"this_property": ["Our DFT code, r²SCAN+rVV10 single point with density of states (14 atoms, 4×4×4 k-mesh, 384-point k-mesh for the density of states, spin-polarised): 6.9 min on 16 vCPUs (Intel Xeon)."]}}